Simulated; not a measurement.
{"formula": "Li8CdGa2", "space_group": "R-3m", "property": "optical response and colour of a metal", "method": {"name": "r²SCAN", "program": "dft", "known_error": "In our tests on 21 metals, its reflectance near 633 nm missed the measured one by 4 percentage points in the median, but by 19 to 28 in copper, TiN and AuAl₂, and in an earlier test by 38 in VN."}, "notes": ["The spectrum is that of independent particles, without local fields or spin–orbit coupling. The free electrons' damping isn't calculated, but taken as 0.1 eV. The transitions between bands are smeared by 0.1 eV, and their lifetimes, which would smooth peaks and dips, are left out.", "A reflectance is a flat surface's at normal incidence, and the colour is that of its mirror reflection in daylight. They and ε are means over polarisations. The film is free-standing and has that mean ε, and the sunlight is AM1.5G. The sphere is far smaller than the wavelength, and a value for a range is a mean over photon energy. The dip is the lowest clear local minimum from 390 to 750 nm, and its place is only rough.", "The lowest plasmon is taken as the first energy at which ε₁ rises through zero with an ε₂ under 2, or under 5 if that zero is sharp. The strongest peak of energy loss can lie far higher."], "structure": {"cell": {"a": 4.557, "c": 30.408}, "sites": [["Li", "6c", 0, 0, 0.0939], ["Li", "6c", 0, 0, 0.1792], ["Li", "6c", 0, 0, 0.2679], ["Li", "6c", 0, 0, 0.3678], ["Cd", "3a", 0, 0, 0], ["Ga", "6c", 0, 0, 0.4581]], "relaxed_in": "r²SCAN", "starting_structure": "a calculated one from the Open Quantum Materials Database"}, "values": {"unscreened_plasma_energy_of_free_electrons_eV": 5.71, "polarisation_of_plasmon_and_onset": "none, as they are those of the mean ε", "lowest_plasmon_eV": 2.74, "interband_onset_eV": null, "width_of_clear_window_above_plasmon_eV": 0.0, "reflectance_percent": {"450 nm": 22, "550 nm": 83, "633 nm": 85, "650 nm": 85}, "permittivity_at_633_nm": {"ε1": -13, "ε2": 4.0}, "dip_in_reflectance": {"wavelength_nm": 440, "reflectance_percent": 19}, "interband_ε2": {"0.5 eV": 67, "0.75 eV": 43, "1 eV": 22, "1.25 eV": 17, "1.5 eV": 10, "2 eV": 3.2, "3 eV": 7.4, "5 eV": 3.4}, "plasmonic_quality_−ε1/ε2_at_633_nm": 3.2, "colour_CIELAB": {"L*": 92, "a*": -13, "b*": 47, "C*": 49}, "sunlight_absorbed_by_an_opaque_piece_percent": 23, "daylight_through_a_10_nm_film_percent": 65, "width_of_hyperbolic_range_eV": 0.0, "absorption_of_a_small_sphere_in_water_um2_per_um3": {"400 to 700 nm": 42, "700 to 1350 nm": 2.7}, "mean_interband_ε2_from_800_to_2500_nm": 29}, "ground_state": {"method": "r²SCAN", "program": "dft", "energy_above_hull_meV_per_atom": 11, "magnetic_order": "none"}, "notes_on_the_results": {"notes": ["With the transitions between bands, the lowest plasmon lies at 2.74 eV, where the mean ε₁ rises through zero and ε₂, with the free electrons' part, is 2.7. With such a loss a zero counts only if its width is under a fifth of its energy, and this one's width is 0.38 eV. By axis, the lowest plasmons are: 2.75 eV across c and 2.73 eV along c.", "Up to 8 eV, the mean ε₂ of the transitions between bands has a local peak of 8.4 at 3.2 eV. It is already over 1 at 0.3 eV, the lowest energy that is looked at, so no onset is given. It is over 1 at the plasmon, so no clear window, in which it would stay under 1, opens there.", "At 633 nm, depending on the polarisation, it reflects 83% across c and 88% along c, a contrast of 5 points.", "Between 0.5 and 5 eV, a small sphere of it in water absorbs with its most prominent peak at 2.50 eV, where its cross-section for each volume is 137 μm² per μm³ and ε is −3.1 + 1.7i for the polarisation that absorbs most. The sphere's plasmon needs ε₁ near −3.5 and a small ε₂.", "From 3.02 eV to 3.66 eV, ε₁ is negative for one polarisation and positive for another. But to count as hyperbolic it has to be larger in size than ε₂ in both, and no such range is 0.05 eV wide. Within that stretch it comes nearest at 3.15 eV, where ε is 2.7 + 6.3i across c and −5.3 + 12i along c."]}, "run_times": {"this_property": ["r²SCAN single point with independent-particle optics (11 atoms, 392 k-points, 92 bands, k·p interpolation between the k-points): 84 s on 4 vCPUs (Intel Xeon)."]}}